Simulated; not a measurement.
{"formula": "MgIr2Si", "space_group": "Cmcm", "property": "plasma frequency and Fermi velocity", "method": {"name": "r²SCAN", "program": "The DFT code and BoltzTraP2 26.3.1", "known_error": "In our tests on 28 metals, its plasma frequencies missed the measured ones by 13% in the median and were mostly too high, most of all in the magnets Fe and FeSn, at 1.7 and 2.6 times the measured."}, "notes": ["BoltzTraP2 interpolated the bands from 816 irreducible k-points. The sums over the Fermi surface are at 300 K, without spin–orbit coupling. The plasma frequency is Drude's, unscreened. All electrons are taken to have one mean free path λ, which isn't calculated. Correlations that make electrons heavier are left out."], "caution": "The crystal's structure or ground state is in some doubt; see the notes after the results.", "structure": {"cell": {"a": 2.953, "b": 10.66, "c": 7.247}, "sites": [["Mg", "4c", 0, 0.0253, 0.25], ["Ir", "8f", 0, 0.364, 0.0299], ["Si", "4c", 0, 0.7594, 0.25]], "relaxed_in": "r²SCAN", "starting_structure": "a calculated one from the Open Quantum Materials Database"}, "values": {"plasma_frequency_eV": 5.22, "rms_fermi_velocity_1e5_m_per_s": 4.85, "resistivity_times_mean_free_path_1e-16_ohm_m2": 10.7, "lowest_plasma_frequency_eV": 2.77, "highest_plasma_frequency_eV": 6.76, "resistivity_times_mean_free_path_along_best_axis_1e-16_ohm_m2": 7.29, "resistivity_times_mean_free_path_along_worst_axis_1e-16_ohm_m2": 24.5}, "ground_state": {"method": "r²SCAN", "program": "dft", "energy_above_hull_meV_per_atom": 61, "magnetic_order": "none"}, "notes_on_the_results": {"notes": ["The plasma frequency is 6.76 eV along c, 5.33 along a and 2.77 along b, with a root mean square of 5.22. On their own k-mesh, these sums have 0.63 states per eV and atom at the Fermi level.", "The resistivity times λ is 7.29 × 10⁻¹⁶ Ω m² along c, 9.89 along a and 24.5 along b, with a harmonic mean of 10.7.", "The remaining notes are on the crystal's structure and ground state.", "Another structure of this formula, one from Alexandria in space group P4/mmm, lies 37 meV per atom below the crystal."]}, "run_times": {"this_property": ["r²SCAN single point with band energies (8 atoms, 432 k-points, bands at 144 k-points): 41 s on 4 vCPUs (Intel Xeon).", "r²SCAN single point with band energies, 4 runs (8 atoms, 432 k-points): from 6 s (bands at 320 k-points) to 14 s (bands at 339 k-points) on 16 vCPUs, summing to 39 s.", "BoltzTraP2, band interpolation and Boltzmann transport, 3 runs (8 atoms, 6 bands): from 9 s (339 irreducible k-points) to 12 s (816 irreducible k-points) on 4 vCPUs (AMD EPYC), summing to 31 s.", "Together these used 15 vCPU-minutes."]}}